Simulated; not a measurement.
{"formula": "PbCu2O2", "space_group": "C2/c", "property": "relaxed structure and formation energy", "method": {"name": "r²SCAN", "program": "dft", "known_error": "On oxides and halides in our tests, it missed measured formation enthalpies by 0.07 eV per atom and volumes by 1% on average. Its competing phases and elements may have used any of our builds. Put on one zero, their energies agreed within 0.13 meV per atom in nine of ten, but about one magnetic run in fifty ended in another state."}, "notes": ["A learned potential took the relaxation's first steps, and DFT finished it. No distortion of lower symmetry was looked for, except any that an order of spins or orbitals brings, so the crystal may be unstable against one.", "The values with spin–orbit coupling rest on a further run, with no atom moved. All the others leave it out. In our tests on four compounds of Pb, formation energies lay 0.12 eV per atom below measured enthalpies on average without the coupling, and 0.03 below with it.", "The hull is built from a list of measured and predicted phases of these elements, in the same method. Most of those were relaxed by a learned potential and then loosely by DFT, which in a few left the potential's cell as it was.", "In our tests the cohesive energies of 22 transition metals missed by 0.4 eV per atom on average, and a compound carries its elements' errors in proportion.", "Without spin–orbit coupling, which lowers free atoms of Tl, Pb, Bi and Po, the cohesive energy is too high.", "A label such as Cu1 counts that element's sites, in the structure's order.", "The formation energy is relative to fcc Pb, fcc Cu and O₂ molecules.", "Our list of phases has no other structure of this formula, so none was compared.", "r²SCAN binds monovalent Cu in oxides too weakly against divalent Cu and the metal, by about 0.1 eV for each Cu atom in our test against measurement. So it makes Cu₂O unstable against CuO and Cu, though the real one is stable.", "r²SCAN puts Cu's and Ag's filled d levels too high, so such a compound's gap is typically 0.8 to 1.5 eV too narrow, and can close.", "With spin–orbit coupling a gap in r²SCAN is usually too narrow, so it needn't be nearer the real one than the gap without."], "values": {"formation_energy_eV_per_atom": -0.793, "energy_above_hull_meV_per_atom": 15, "cohesive_energy_eV_per_atom": 4.05, "band_gap_eV": 0.85, "gap_is_direct": false, "least_direct_gap_eV": 0.99, "density_g_per_cm3": 8.09, "volume_Å3_per_atom": 15.03, "magnetic_order": "none", "formation_energy_with_spin_orbit_eV_per_atom": -0.742, "band_gap_with_spin_orbit_eV": 0.75, "least_direct_gap_with_spin_orbit_eV": 0.89, "dimensions_of_bonding": 3, "is_polar": false, "nearest_neighbours_Å": {"Cu–O": 1.84, "Pb–O": 2.27}, "neighbours": {"Pb": "4 O (2 at 2.27 and 2 at 2.50 Å) [PbO₄, all to one side, with angles of 79, 85, 88 and 158°]", "Cu1": "2 O at 1.85 Å (180° apart) and 2 Cu at 2.91 Å", "Cu2": "2 O at 1.84 Å (180° apart) and 2 Cu at 2.91 Å", "O": "2 Cu at 1.84 and 1.85 Å (104° apart) and 2 Pb at 2.27 and 2.50 Å"}, "shortest_distances_of_other_pairs_Å": {"Pb–Cu": 3.4, "Pb–Pb": 3.64}, "lowest_mixture_of_other_formulas": [{"formula": "CuO", "space_group": "C2/c", "share_of_atoms": 0.4, "formation_energy_eV_per_atom": -0.771, "structure_is_from": "the Materials Project"}, {"formula": "PbO", "space_group": "P4/nmm", "share_of_atoms": 0.4, "formation_energy_eV_per_atom": -1.248, "structure_is_from": "the Materials Project"}, {"formula": "Cu", "share_of_atoms": 0.2}], "energy_above_that_mixture_meV_per_atom": 15}, "measured": ["Measured at an unlisted temperature: a = 8.222 Å, b = 8.289 Å, c = 6.015 Å and β = 132.62° (Szillat and Teske, Zeitschrift für anorganische und allgemeine Chemie 620, 1307, 1994; COD 1535315). The relaxed volume is 0.3% smaller. In the measured cell, the relaxed fractional coordinates put every atom within 0.04 Å of its measured place.", "Measured: band gap 1.7 eV (powder, optical measurement).", "Measured: volume 15.08 Å³/atom (diffraction)."], "structure": {"cell": {"a": 8.125, "b": 8.349, "c": 6.013, "beta": 132.51}, "sites": [["Pb", "4e", 0, 0.3769, 0.25], ["Cu", "4a", 0, 0, 0], ["Cu", "4c", 0.25, 0.25, 0], ["O", "8f", 0.1709, 0.1803, 0.2074]], "relaxed_in": "r²SCAN", "before_relaxation": {"source": "a measured one from the Crystallography Open Database", "space_group": "C2/c", "cell": {"a": 8.222, "b": 8.289, "c": 6.015, "beta": 132.62}, "sites": [["Pb", "4e", 0, 0.3725, 0.25], ["Cu", "4a", 0, 0, 0], ["Cu", "4c", 0.25, 0.25, 0], ["O", "8f", 0.1708, 0.1833, 0.2101]]}}, "notes_on_the_results": {"notes": ["Through its 4 O, Pb shares edges with 2 Pb. That count leaves out Cu.", "The relaxed crystal is itself among the listed phases, one from the Materials Project, and the Materials Project or the COD lists a sample in its space group.", "No moments survive from a start with parallel spins.", "The band gap is indirect, from the zone-boundary point k = (0.5, 0.5, −0.5) to the zone-boundary point k = (0, 1, 0). The least direct gap lies at the zone-boundary point k = (0, 1, 0). Here k is in the reciprocal axes of the conventional cell."]}, "run_times": {"relaxation_and_ground_state": ["r²SCAN single point, 3 runs (10 atoms): from 7 s (245 k-points) to 8 s (60 k-points, spin-polarised) on 4 vCPUs, summing to 22 s.", "r²SCAN relaxation (10 atoms, 60 k-points, 7 steps): 9 s on 4 vCPUs (Intel Xeon 6975P-C).", "r²SCAN single point with band energies (10 atoms, 144 k-points, bands at 241 k-points): 10 s on 16 vCPUs (AMD EPYC).", "r²SCAN single point with band energies, 2 runs (10 atoms, 144 k-points): 13 s (bands at 59 k-points) and 13 s (bands at 15 k-points) on 4 vCPUs (AMD EPYC).", "r²SCAN+SOC single point with band energies, 2 runs (10 atoms, 75 k-points): 11 s (bands at 11 k-points) and 13 s (with a search for the band edges over many further k-points) on 16 vCPUs (AMD EPYC).", "Together these used 13 vCPU-minutes."]}}